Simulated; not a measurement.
{"formula": "MnAu6", "space_group": "P4/mmm", "property": "electric field gradients and quadrupole couplings", "method": {"name": "r²SCAN", "program": "dft", "known_error": "These runs use the DFT code's usual PAW data, as the ground state did."}, "notes": ["The gradients are for atoms at rest. Vzz is the tensor's principal value of largest size. A coupling is the size of eQVzz/h, for the isotope's tabulated quadrupole moment Q (Stone, IAEA, INDC(NDS)-0833, 2021). A site's number counts its element's sites in the structure's order.", "Spin–orbit coupling is left out, which can move the gradients at and beside Au. In our tests it moved some heavy elements' by next to nothing, and Bi's in Bi₂Se₃ by over half.", "The gradients are those of the magnetic state, whose order, uneven filling of the orbitals or slight distortion can give a site a gradient or an asymmetry that the structure's symmetry forbids. Where it makes a site's atoms differ, the largest is given. An NQR line leaves out the hyperfine field of that order, which would split it.", "The remaining notes are on the crystal's structure and ground state.", "r²SCAN can give a metal moments that are too large, or that the real one lacks, and can choose the wrong order."], "caution": "Some of these results are doubtful; see the notes after them.", "values": {"sites": {"Mn": {"Vzz_1e21_V_per_m2": -0.85, "asymmetry": 0.01, "isotope": "55Mn", "quadrupole_coupling_size_MHz": 6.8, "highest_NQR_line_MHz": 2.04}, "Au1": {"Vzz_1e21_V_per_m2": -15.7, "asymmetry": 0.01, "Vzz_axis": "along c", "isotope": "197Au", "quadrupole_coupling_size_MHz": 207, "highest_NQR_line_MHz": 104}, "Au2": {"Vzz_1e21_V_per_m2": -13.8, "asymmetry": 0.0, "Vzz_axis": "along c", "isotope": "197Au", "quadrupole_coupling_size_MHz": 182, "highest_NQR_line_MHz": 91.2}, "Au3": {"Vzz_1e21_V_per_m2": 8.76, "asymmetry": 0.59, "Vzz_axis": "along c", "isotope": "197Au", "quadrupole_coupling_size_MHz": 116, "highest_NQR_line_MHz": 61.2}}}, "structure": {"cell": {"a": 3.993, "c": 8.153}, "sites": [["Mn", "1a", 0, 0, 0], ["Au", "1b", 0, 0, 0.5], ["Au", "1c", 0.5, 0.5, 0], ["Au", "4i", 0, 0.5, 0.2553]], "relaxed_in": "r²SCAN", "starting_structure": "a calculated one from the Alexandria database"}, "ground_state": {"method": "r²SCAN", "program": "dft", "energy_above_hull_meV_per_atom": 70, "magnetic_order": "antiferromagnetic"}, "notes_on_the_results": {"notes": ["By Löwdin's projections in the DFT code, Au1's d orbitals hold 9.79 electrons, and dxy + dx²−y² − (dxz + dyz)/2 − dz² is +0.04, with z along the axis of Vzz; Au2's d orbitals hold 9.76 electrons, and dxy + dx²−y² − (dxz + dyz)/2 − dz² is −0.01, with z along the axis of Vzz; Au3's d orbitals hold 9.75 electrons, and dxy + dx²−y² − (dxz + dyz)/2 − dz² is −0.01, with z along the axis of Vzz. These counts move charge from anions to cations, so they compare only between sites with like neighbours, and to about 0.03 electron. A positive imbalance makes Vzz more positive, but uneven p orbitals, which aren't counted, often outweigh it.", "The gradient at Au1, Au2 and Au3 is less sure than the known error says. Those of linear gold(I) were 11 to 38% too small, and those of square-planar gold(III) up to 1.9 mm/s off, most of all where the measured one is near zero.", "At Mn, a coarser mesh of k-points may change the gradient by up to a quarter, or by 0.04 × 10²¹ V/m² where it is small.", "The remaining notes are on the crystal's structure and ground state.", "In its magnetic order, a distortion strains the crystal by up to 0.3%, which is averaged out in the structure that is given."]}, "run_times": {"this_property": ["r²SCAN single point with electric field gradients (14 atoms, 720 k-points, spin-polarised): 2.0 min on 16 vCPUs (Intel Xeon).", "r²SCAN single point with electric field gradients on a coarser k-mesh as a check (14 atoms, 360 k-points, spin-polarised): 37 s on 16 vCPUs (Intel Xeon).", "r²SCAN single point (14 atoms, 400 k-points, spin-polarised): 40 s on 16 vCPUs (AMD EPYC).", "Together these used 53 vCPU-minutes."]}}